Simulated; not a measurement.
{"formula": "Fe3C", "space_group": "Pnma", "property": "relaxed structure and ground state", "method": {"name": "BEEF-vdW", "program": "VASP 6.6.1", "in_general": "The crystal is relaxed with density functional theory in VASP, a plane-wave PAW code, using BEEF-vdW, a nonlocal van der Waals functional that was trained on molecules, solids and surfaces, with spin. DFT starts from a learned potential's guess (PET-MAD or PET-OMat) where that lies near the starting structure, and from the starting structure too where the guess goes far. A few collinear magnetic orders are tried wherever a moment survives, and the relaxation keeps the starting symmetry unless such an order lowers it. All this is at 0 K, for perfectly ordered crystals, without zero-point energy, spin–orbit coupling or a Hubbard U. VASP gives the energies, forces and stresses, and our own optimiser moves the atoms and the cell, with the stress corrected for the finite cutoff."}, "structure": {"cell": {"a": 5.082, "b": 6.721, "c": 4.512}, "sites": [["Fe", "4c", 0.0359, 0.25, 0.1627], ["Fe", "8d", 0.1749, 0.0668, 0.669], ["C", "4c", 0.3758, 0.25, 0.9392]], "relaxed_in": "BEEF-vdW", "starting_structure": "a measured one from the Crystallography Open Database", "before_relaxation": {"space_group": "Pnma", "cell": {"a": 5.092, "b": 6.741, "c": 4.527}, "sites": [["Fe", "4c", 0.0388, 0.25, 0.1578], ["Fe", "8d", 0.1834, 0.0689, 0.6656], ["C", "4c", 0.3764, 0.25, 0.9426]]}}, "values": {"volume_Å3_per_atom": 9.63, "density_g_per_cm3": 7.74, "formation_energy_eV_per_atom": 0.098, "band_gap_eV": 0.0, "magnetic_order": "ferromagnetic", "net_spin_moment_μB_per_formula_unit": 6.0, "largest_atomic_spin_moment_μB": 2.03}, "measured": ["Measured at an unlisted temperature: a = 5.092 Å, b = 6.741 Å and c = 4.527 Å (Fruchart et al., Journal of Solid State Chemistry, 1984; COD 1008725). The relaxed volume is 0.8% smaller. In the measured cell, the relaxed fractional coordinates put every atom within 0.05 Å of its measured place."], "notes_on_the_results": {"notes": ["Relaxed Fe₃C: space group Pnma, 16 atoms in the primitive cell, 9.63 Å³ per atom, 7.74 g/cm³", "Neighbours: Fe1 has 2 C at 1.97 and 2.00 Å (145° apart) and 12 Fe at 2.50 to 2.69 Å. Fe2 has 3 C (1 at 2.01, 1 at 2.02 and 1 at 2.38 Å, the nearest two 99° apart) and 11 Fe at 2.46 to 2.69 Å. C has 8 Fe (6 at 1.97 to 2.02 and 2 at 2.38 Å).", "Formation energy: 0.098 eV per atom, from ferromagnetic bcc Fe (space group Im-3m) and graphite (space group P6_3/mmc).", "Magnetism: ferromagnetic, with a net moment of 6.00 μB per formula unit (μ₀M = 1.814 T). The moments within atomic spheres, whose radii are about 0.4 of each atom's shortest bond and so grow with it, are Fe1 2.03, Fe2 1.98, C −0.15 μB.", "This is the lowest state found from 17 collinear starts. On the structure relaxed from parallel spins, rougher runs with fewer k-points give the states these energies in meV per Fe, by the share of pairs that are opposed: parallel, 0; none of Fe2–Fe2 at 2.47 Å, none of Fe1–Fe2 at 2.50 Å, all of Fe2–Fe2 at 2.51 Å and all at 2.54 Å, +117; none of Fe2–Fe2 at 2.47 Å, none of Fe1–Fe2 at 2.50 Å, all of Fe2–Fe2 at 2.51 Å and none at 2.54 Å, +119; all of Fe2–Fe2 at 2.47 Å, all of Fe1–Fe2 at 2.50 Å, half of Fe2–Fe2 at 2.51 Å and half at 2.54 Å, +154. With each relaxed and with the full k-points, the best other state (none of Fe2–Fe2 at 2.47 Å, all of Fe1–Fe2 at 2.50 Å, all of Fe2–Fe2 at 2.51 Å and all at 2.54 Å) lies 111 meV per Fe higher. The list leaves out further states, from +135 up.", "Band gap (BEEF-vdW): none, so it is a metal. The density of states at the Fermi level, averaged over about 0.1 eV, is 0.61 per eV per atom. Its spin polarisation is 20%, in favour of the minority spin."]}, "run_times": {"this_calculation": ["VASP, BEEF-vdW single point, 21 runs: from 1.7 min (16 atoms, 36 k-points, spin-polarised, light settings) to 50 min (16 atoms, 160 k-points, spin-polarised, light settings) on 32 vCPUs, summing to 3.1 h.", "The learned potential PET-OMat, finite-difference Hessian to precondition DFT's relaxation, 4 runs (16 atoms): 10 to 13 s each on 4 vCPUs (AMD EPYC), summing to 46 s.", "VASP, BEEF-vdW relaxation, 4 runs (16 atoms, spin-polarised): from 11 min (144 k-points, 4 steps) to 29 min (144 k-points, 6 steps) on 32 vCPUs, summing to 96 min.", "VASP, BEEF-vdW single point with band energies (16 atoms, 320 k-points, bands at 148 k-points, spin-polarised): 22 min on 32 vCPUs (AMD EPYC).", "Together these used 162 vCPU-hours."]}}